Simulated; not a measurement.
{"defect": "a vacancy of Si", "place": "2.1 Å into the Si from interface 1, the (001) interface of Ge under Si", "stack": "Ge on Si(001)", "series": ["the vacancy at site 140 in a stack of Si₀.₇₅Ge₀.₂₅ on Si(001), and in stacks of the same bonding, by the alloy's share of Ge"], "model": "The clean cell has 240 atoms and is 12.2 × 12.2 Å in the plane. It repeats 17 Å of Ge and 16 Å of Si, with no vacuum. The cell is a coherent (001) superlattice of 17 Å of Ge and 16 Å of Si, with Si's r²SCAN lattice constant in the plane (a = 5.444 Å). The Ge is compressed by 4.1%. It was built from the ideal lattices, and r²SCAN relaxed its atoms and its period.", "method": "Plane-wave PAW DFT in our DFT code, with waves that fade out about a cutoff of 510 eV and end at 561, the one k-point (¼, ¼, ¼) and 0.01 eV of Gaussian smearing. The meta-GGA r²SCAN and the screened hybrid HSE06 each relaxed all the atoms, at a fixed lattice. The learned potential PET-MAD, which knows no charge, relaxed 62 starts near this site and proposed 20 forms. Rough neutral single points, and then the relaxed states' orbitals, suggested which charges could be stable with the Fermi level between about -1.0 and 1.1 eV on HSE06's scale below. No charge past ±4 was tried, nor past ±2 in a cell that differs from the clean one only by an O atom or an added H. r²SCAN relaxed the likeliest forms, and some that were built by rule, with the charge +2, +1, 0, −1, −2, −3 or −4. In each charge that it held, it also relaxed any new form among the lowest two that another learned potential found from those forms and 32 or more distortions. That search had two rounds, whose starts and forms are counted together, repeats included. The second had more and other distortions, and handed up to twice as many forms to r²SCAN. HSE06 relaxed the lowest of them and further starts, with the charge 0, −1, −2 or −3. Each charge's lowest state was then solved again, in every functional, with a free spin and a search for lower electronic states. A charge counts only if it stays at the defect. Its periodic images are removed by this study's own solution of Komsa and Pasquarello's model, with a Gaussian charge and a fitted dipole between layers of calculated permittivity, lined up at the far atoms. As a check, HSE06 relaxed each state again in a cell of twice the area, without that search. A layer's band edges are calculated apart, in the same functional on a k-mesh, and lined up by the potential at its inner atoms. They are the bulk material's, and lack a thin layer's confinement, though a monolayer's are those of the lone sheet. A crystal's have r²SCAN's shift from spin–orbit coupling, which nothing else has, and a glass's lie in the tails of its bands. No energy has vibrations or temperature.", "known_errors": "Against 10 measured levels of dangling bonds at Si and SiC under SiO₂, HSE06 was 0.58 eV off on average (28% of the gap). That failed our check, as it did no better between like cases than predicting no change. On Si its +1/0 levels were on average 0.31 eV too low (28%), and its 0/−1 levels 0.13 eV too high (12%). On SiC those of a C adatom over a second-layer C, which may not be the measured centre, were 2.01 eV too high (62%). Against 46 measured levels of main-group defects in bulk crystals, placed in the middle of such stacks' channels, HSE06 gave a value for 43, and was 0.13 eV off on average (7% of the gap). That missed our marks, but beat predicting no change between like cases. Against 24 measured levels of transition metals placed likewise, HSE06 was 0.18 eV off on average (13% of the gap). That passed our check. Against 7 measured valence offsets of heterojunctions, HSE06 was 0.12 eV off on average (23% of their size). That missed our marks, but beat predicting no change between like cases. HSE06's isotropic hyperfine couplings were a median of 22% from 9 measured ones. That missed our marks, but beat predicting no change between like cases. This stack's HSE06 barrier for holes from Ge into Si, as a mean over its interfaces, is 0.19 eV (24%) over the median of 2 laboratories' measurements. A 4×4 k-mesh moved r²SCAN's formation energies of seven defects by up to 0.03 eV (about 1%) in a stack on Si that is 12 Å wide, and a Si vacancy's by 0.18 eV (about 5%) in one of 11 Å. The search for forms had one round unless the method says two, and it can miss a lower one, above all in a glass. After one round, a harder search put some charge over 0.1 eV lower in r²SCAN in 18 of 70 random defects, by 0.55 eV on average (19% of those formation energies) and up to 1.3. After two, a third round did so in 8 of 50 others, by 0.47 eV on average (23% of those formation energies) and up to 1.0. A state with fewer than two unpaired electrons had our DFT code's light search for lower electronic states, and its standard one lowered none of 180 such states. In 139 defects, VASP's r²SCAN levels on the same structures differed by 0.02 eV on average (0.8% of the first layer's HSE06 gap).", "notes": ["In HSE06's charge −1 every held start rebonded, so that the defect left the site at which it was made, or spread into the glass. A level to a charge that stayed includes that rearrangement, which needn't be undone when the carrier returns.", "In r²SCAN charge 0 lies 0.64 eV lower, by its relaxation alone, once the defect has moved to a site nearby, which isn't counted here.", "In r²SCAN charge −2 lies 0.73 eV lower, by its relaxation alone, once the defect has moved to a site nearby, which r²SCAN's values leave out and the other functionals' include. So its levels and U with that charge don't compare with theirs.", "In HSE06 the conduction band of Si reaches into the gap of Ge, to 0.16 eV, so a level or a Fermi level over that lies in that band.", "At a level outside the gap of Ge, one of the two charges would in time give its carrier to those bands. It stays at the defect here, since this thin cell's gap is wider or its own atoms hold it."], "conventions": "Edges, levels and orbitals count from each functional's own valence edge of Ge, where that layer comes nearest to the defect. A formation energy has the Fermi level there, and exchanges atoms with Si. A solid element has its r²SCAN structure, a dense k-mesh, and no spin unless it's Cr, Mn, Fe, Co or Ni. Atoms keep their numbers in the clean stack. The near atoms' places count from the defect's centre, with z across the layers. Each is at its periodic image nearest that, so a bond may cross the cell's edge. An IAO charge is an atom's charge in our DFT code's intrinsic atomic orbitals. A distortion includes any shift of whole layers against each other, which so small a cell can exaggerate.", "the_site_in_the_clean_stack_in_HSE06": {"atoms": [{"atom": "Si140", "bonds_angstrom": ["Si 2.353", "Si 2.353", "Si 2.356", "Si 2.356"], "bond_angles_degrees": [109.4, 109.4, 109.4, 109.4, 109.6, 109.8], "iao_charge": 0.0}], "distances_between_its_neighbours_angstrom": [3.84, 3.84, 3.84, 3.84, 3.85, 3.85]}, "band_edges_eV": {"HSE06": {"Ge": {"valence": 0.0, "conduction": 0.45}, "Si": {"valence": -0.96, "conduction": 0.16}}, "HISS": {"Ge": {"valence": 0.0, "conduction": 0.66}, "Si": {"valence": -1.03, "conduction": 0.38}}, "TASK": {"Ge": {"valence": 0.0, "conduction": 0.56}, "Si": {"valence": -0.94, "conduction": 0.07}}, "r²SCAN": {"Ge": {"valence": 0.0, "conduction": 0.18}, "Si": {"valence": -0.9, "conduction": -0.15}}, "G₀W₀ from HSE06, in the bulk crystal, on HSE06's scale, with no like correction to the defect's levels": {"known_error": "G₀W₀'s edges aren't shown to be better than the hybrids'.", "Ge": {"valence": -0.54, "conduction": 0.08}, "Si": {"valence": -1.51, "conduction": -0.11}}}, "lowest held charges as the Fermi level rises through the gap of Ge": {"HSE06": ["−1", "−2"], "HISS": ["−1", "−2"], "TASK": ["−1", "−2"], "r²SCAN": ["−1", "−2"]}, "charge_transition_levels": [{"charges": "0/−1", "eV": {"HSE06": -0.76, "HISS": -0.71, "TASK": -0.87, "r²SCAN": -0.92}, "against Ge": {"under the valence edge": ["HSE06", "HISS", "TASK", "r²SCAN"]}, "in_HSE06": {"both_charges_can_be_the_lowest": true, "mass_weighted_distortion_angstrom_root_u": 12.9, "note": "The two charges differ in their bonds, so the distortion and any relaxation energy include that rebonding, which may have a barrier.", "from the edges of Ge, eV": {"over_valence": -0.76, "under_conduction": 1.21}, "from the edges of Si, eV": {"over_valence": 0.2, "under_conduction": 0.93}, "at the fixed atoms of charge 0": {"vertical_level_eV": 0.02}, "at the fixed atoms of charge −1": {"vertical_level_eV": -0.26}, "eV in a cell of twice the area": -0.77}}, {"charges": "−1/−2", "eV": {"HSE06": 0.2, "HISS": 0.47, "TASK": 0.05, "r²SCAN": 0.04}, "against Ge": {"in the gap": ["HSE06", "HISS", "TASK", "r²SCAN"]}, "in_HSE06": {"both_charges_can_be_the_lowest": true, "from the edges of Ge, eV": {"over_valence": 0.2, "under_conduction": 0.24}, "from the edges of Si, eV": {"over_valence": 1.17, "under_conduction": -0.04}, "eV in a cell of twice the area": 0.14}}], "charge_states": [{"charge": "0", "formation_energy_eV": {"HSE06": 3.95, "HISS": 4.71, "r²SCAN": 3.76}, "in_HSE06": {"net_spin_moment_mu_B": 0, "atoms": [{"atom": "Si125", "bonds_angstrom": {"Si131": 2.365, "Ge115": 2.398, "Ge116": 2.523}, "bond_angles_degrees": [96.3, 98.5, 105.9], "iao_charge": 0.01, "iao_charge_in_the_clean_stack": 0.04}, {"atom": "Si130", "bonds_angstrom": {"Si132": 2.363, "Ge112": 2.396, "Ge120": 2.52}, "bond_angles_degrees": [96.5, 98.6, 106.0], "iao_charge": 0.01, "iao_charge_in_the_clean_stack": 0.04}, {"atom": "Si145", "bonds_angstrom": {"Si135": 2.358, "Si155": 2.361, "Si160": 2.497}, "bond_angles_degrees": [99.6, 100.4, 107.1], "iao_charge": -0.02, "iao_charge_in_the_clean_stack": 0.0}, {"atom": "Si150", "bonds_angstrom": {"Si133": 2.359, "Si152": 2.361, "Si156": 2.496}, "bond_angles_degrees": [99.6, 100.4, 106.8], "iao_charge": -0.02, "iao_charge_in_the_clean_stack": 0.0}], "distances_across_the_defect_angstrom": {"Si125–Si145": 2.89, "Si130–Si150": 2.9, "Si125–Si150": 3.44, "Si125–Si130": 3.45, "Si130–Si145": 3.45, "Si145–Si150": 3.5}, "largest_move_of_a_host_atom_angstrom": {"within 5 Å": 0.51, "beyond": 0.18}, "localised_orbitals": [{"eV": 0.05, "spin": "both", "filling": 0.0, "share_on_the_near_atoms": 0.58, "largest_shares": {"Si150": 0.1, "Si130": 0.09, "Si145": 0.08, "Si125": 0.08}}, {"eV": 0.08, "spin": "both", "filling": 0.0, "share_on_the_near_atoms": 0.57, "largest_shares": {"Si145": 0.1, "Si125": 0.09, "Si150": 0.08, "Si130": 0.08}}], "included_correction_for_periodic_images_eV": 0.0, "near_atoms_angstrom": {"Si125": [-0.79, 1.53, -0.97], "Si130": [0.79, -1.53, -0.97], "Si150": [1.72, 0.32, 1.06], "Si145": [-1.72, -0.32, 1.06], "Ge116": [1.07, 2.27, -2.5], "Ge120": [-1.07, -2.27, -2.5], "Si160": [-1.16, -2.26, 2.52], "Si156": [1.16, 2.26, 2.53], "Ge115": [-2.44, 1.22, -2.68], "Ge112": [2.44, -1.22, -2.68], "Si133": [3.65, 1.17, 0.0], "Si152": [2.45, -1.24, 2.67], "Si135": [-3.65, -1.17, 0.0], "Si155": [-2.45, 1.24, 2.67], "Si131": [-1.27, 3.62, 0.03], "Si132": [1.27, -3.62, 0.03], "Si170": [0.61, -1.81, 4.01]}}, "change of HSE06's formation energy in a cell of twice the area, eV": 0.01, "higher_forms_without_the_electronic_search": {"r²SCAN": [{"eV_higher": 0.03, "net_spin_moment_mu_B": 0}, {"eV_higher": 0.06, "net_spin_moment_mu_B": 0}]}}, {"charge": "−1", "formation_energy_eV": {"HSE06": 3.19, "HISS": 4.0, "r²SCAN": 2.84}, "in_HSE06": {"net_spin_moment_mu_B": 1, "atoms": [{"atom": "Si125", "bonds_angstrom": {"Si150": 2.352, "Si145": 2.359, "Si130": 2.396}, "bond_angles_degrees": [101.9, 103.0, 105.0], "iao_charge": -0.15, "iao_charge_in_the_clean_stack": 0.04}, {"atom": "Si130", "bonds_angstrom": {"Si132": 2.376, "Si125": 2.396, "Ge120": 2.399, "Ge112": 2.408}, "bond_angles_degrees": [105.7, 105.8, 107.5, 110.0, 110.8, 116.3], "iao_charge": 0.05, "iao_charge_in_the_clean_stack": 0.04}, {"atom": "Si145", "bonds_angstrom": {"Si135": 2.35, "Si160": 2.354, "Si155": 2.357, "Si125": 2.359}, "bond_angles_degrees": [106.4, 107.8, 107.9, 108.0, 109.6, 116.9], "iao_charge": 0.01, "iao_charge_in_the_clean_stack": 0.0}, {"atom": "Si150", "bonds_angstrom": {"Si152": 2.352, "Si125": 2.352, "Si156": 2.357, "Si133": 2.357}, "bond_angles_degrees": [105.8, 107.6, 107.9, 108.9, 109.6, 116.7], "iao_charge": 0.01, "iao_charge_in_the_clean_stack": 0.0}, {"atom": "Ge115", "bonds_angstrom": {"Ge108": 2.451, "Ge105": 2.454, "Si128": 2.531}, "bond_angles_degrees": [99.3, 99.4, 100.7], "iao_charge": -0.01, "iao_charge_in_the_clean_stack": -0.04}, {"atom": "Ge116", "bonds_angstrom": {"Ge110": 2.451, "Ge101": 2.453, "Si126": 2.531}, "bond_angles_degrees": [99.3, 99.4, 100.7], "iao_charge": -0.01, "iao_charge_in_the_clean_stack": -0.04}, {"atom": "Si131", "bonds_angstrom": {"Si148": 2.352, "Si141": 2.359, "Si129": 2.396}, "bond_angles_degrees": [102.0, 103.0, 105.0], "iao_charge": -0.15, "iao_charge_in_the_clean_stack": 0.0}], "distances_across_the_defect_angstrom": {"Si125–Si150": 2.35, "Si125–Si145": 2.36, "Si125–Si130": 2.4, "Si130–Si150": 3.69, "Si130–Si145": 3.72, "Si145–Si150": 3.74}, "new_bonds_angstrom": {"Si125–Si130": 2.4, "Si125–Si145": 2.36, "Si125–Si150": 2.35}, "broken_bonds_angstrom": {"Ge115–Si125": 3.44, "Ge116–Si125": 3.43, "Si125–Si131": 3.34}, "largest_move_of_a_host_atom_angstrom": {"within 5 Å": 2.11, "beyond": 0.18}, "hirshfeld_spins": {"Si131": 0.21, "Si125": 0.21, "Si130": 0.05, "Si129": 0.05}, "hyperfine_couplings_MHz": [{"atom": "Si131", "isotope": "Si-29", "isotropic": -353.9, "principal_values": [-402.2, -331.4, -328.1]}, {"atom": "Si125", "isotope": "Si-29", "isotropic": -353.7, "principal_values": [-401.7, -331.3, -328.0]}, {"atom": "Si130", "isotope": "Si-29", "isotropic": -44.2, "principal_values": [-54.8, -40.0, -37.8]}, {"atom": "Si129", "isotope": "Si-29", "isotropic": -44.0, "principal_values": [-54.5, -39.8, -37.6]}], "included_correction_for_periodic_images_eV": 0.04, "near_atoms_angstrom": {"Si125": [-0.07, 0.26, -0.05], "Si130": [0.6, -1.68, -1.29], "Si145": [-1.77, -0.58, 1.36], "Si150": [1.78, 0.6, 1.36], "Si131": [-1.16, 3.41, -0.05], "Ge116": [0.73, 2.28, -2.7], "Ge115": [-1.96, 1.39, -2.7], "Si135": [-3.59, -1.19, 0.0], "Si132": [1.19, -3.59, -0.01], "Si133": [3.6, 1.22, 0.01], "Ge120": [-1.17, -2.39, -2.73], "Si160": [-1.22, -2.42, 2.71], "Si152": [2.42, -1.21, 2.72], "Si156": [1.22, 2.44, 2.72], "Si155": [-2.45, 1.22, 2.72], "Ge112": [2.46, -1.17, -2.73], "Si128": [-3.99, 0.7, -1.35], "Si126": [2.76, 2.96, -1.35], "Si141": [0.54, 4.24, 1.36], "Si148": [-3.01, 3.07, 1.36], "Si170": [0.6, -1.83, 4.08], "Ge105": [-1.79, -0.55, -4.19], "Ge110": [1.78, 0.64, -4.19], "Si129": [-1.83, 5.35, -1.29], "Ge101": [0.56, 4.22, -4.19], "Ge108": [-3.0, 3.03, -4.19]}}, "change of HSE06's formation energy in a cell of twice the area, eV": 0.01}, {"charge": "−2", "formation_energy_eV": {"HSE06": 3.4, "HISS": 4.47, "r²SCAN": 2.88}, "in_HSE06": {"net_spin_moment_mu_B": 0, "atoms": [{"atom": "Si125", "bonds_angstrom": {"Si145": 2.516, "Si150": 2.516, "Si130": 2.554}, "bond_angles_degrees": [89.9, 90.3, 92.3], "iao_charge": 0.12, "iao_charge_in_the_clean_stack": 0.04}, {"atom": "Si130", "bonds_angstrom": {"Ge112": 2.388, "Ge120": 2.389, "Si132": 2.426, "Si125": 2.554}, "bond_angles_degrees": [101.3, 102.1, 105.8, 108.7, 109.7, 127.2], "iao_charge": -0.02, "iao_charge_in_the_clean_stack": 0.04}, {"atom": "Si145", "bonds_angstrom": {"Si155": 2.356, "Si135": 2.36, "Si160": 2.411, "Si125": 2.516}, "bond_angles_degrees": [101.8, 103.5, 106.2, 108.6, 109.2, 126.8], "iao_charge": -0.06, "iao_charge_in_the_clean_stack": 0.0}, {"atom": "Si150", "bonds_angstrom": {"Si156": 2.355, "Si133": 2.358, "Si152": 2.416, "Si125": 2.516}, "bond_angles_degrees": [103.0, 103.6, 106.3, 108.0, 108.4, 126.4], "iao_charge": -0.06, "iao_charge_in_the_clean_stack": 0.0}, {"atom": "Ge115", "bonds_angstrom": {"Si128": 2.404, "Ge105": 2.447, "Ge108": 2.509}, "bond_angles_degrees": [94.7, 99.8, 105.3], "iao_charge": -0.15, "iao_charge_in_the_clean_stack": -0.04}, {"atom": "Ge116", "bonds_angstrom": {"Si126": 2.407, "Ge110": 2.448, "Ge101": 2.506}, "bond_angles_degrees": [94.2, 98.8, 106.1], "iao_charge": -0.16, "iao_charge_in_the_clean_stack": -0.04}, {"atom": "Si131", "bonds_angstrom": {"Si148": 2.357, "Si141": 2.357, "Si129": 2.442}, "bond_angles_degrees": [98.8, 99.6, 107.9], "iao_charge": -0.1, "iao_charge_in_the_clean_stack": 0.0}], "distances_across_the_defect_angstrom": {"Si125–Si145": 2.52, "Si125–Si150": 2.52, "Si125–Si130": 2.55, "Si130–Si145": 3.58, "Si130–Si150": 3.59, "Si145–Si150": 3.63}, "new_bonds_angstrom": {"Si125–Si130": 2.55, "Si125–Si145": 2.52, "Si125–Si150": 2.52}, "broken_bonds_angstrom": {"Ge115–Si125": 2.78, "Ge116–Si125": 2.79, "Si125–Si131": 2.75}, "largest_move_of_a_host_atom_angstrom": {"within 5 Å": 1.46, "beyond": 0.27}, "localised_orbitals": [{"eV": 0.62, "spin": "both", "filling": 0.0, "share_on_the_near_atoms": 0.46, "largest_shares": {"Si125": 0.12, "Si131": 0.06, "Si130": 0.04, "Si145": 0.04}}], "included_correction_for_periodic_images_eV": 0.13, "near_atoms_angstrom": {"Si125": [-0.25, 0.74, -0.45], "Si130": [0.5, -1.53, -1.35], "Si150": [1.66, 0.75, 1.18], "Si145": [-1.78, -0.42, 1.18], "Ge115": [-2.15, 1.11, -2.45], "Ge116": [1.05, 2.2, -2.44], "Si131": [-1.1, 3.31, 0.04], "Si132": [1.15, -3.48, -0.05], "Si152": [2.35, -1.09, 2.6], "Si160": [-1.22, -2.29, 2.59], "Ge112": [2.4, -1.21, -2.75], "Si135": [-3.66, -1.23, 0.01], "Si133": [3.64, 1.28, 0.01], "Ge120": [-1.2, -2.45, -2.75], "Si155": [-2.47, 1.24, 2.71], "Si156": [1.23, 2.49, 2.71], "Si170": [0.58, -1.77, 4.01], "Si128": [-4.24, 0.58, -1.37], "Si126": [3.02, 3.07, -1.37], "Si148": [-3.03, 3.07, 1.37], "Si141": [0.58, 4.3, 1.37], "Ge105": [-1.86, -0.6, -4.17], "Ge110": [1.85, 0.67, -4.18], "Si129": [-1.75, 5.27, -1.27], "Ge108": [-2.93, 2.88, -4.05], "Ge101": [0.62, 4.08, -4.04]}}, "change of HSE06's formation energy in a cell of twice the area, eV": -0.05, "higher_forms_without_the_electronic_search": {"r²SCAN": [{"eV_higher": 0.34, "net_spin_moment_mu_B": 0, "new_bonds_angstrom": {"Si130–Si150": 2.64}}]}}], "charges_tried_and_not_held": {"HSE06": {"−3": "an electron lay in the stack's own empty states, wholly or in part"}, "r²SCAN": {"+2": "a hole lay in the stack's own filled states, wholly or in part", "+1": "a hole lay in the stack's own filled states, wholly or in part", "−3": "an electron lay in the stack's own empty states, wholly or in part", "−4": "an electron lay in the stack's own empty states, wholly or in part"}}, "agreement_of_the_functionals": {"formation_energies_of_one_sign": "3 of 3"}, "run_times": ["r²SCAN relaxation in our DFT code, 19 runs (239 to 240 atoms): 79 to 1,390 s each on 16 vCPUs (AMD EPYC, AMD EPYC 9755, Intel Xeon, Intel Xeon 6975P-C).", "search of the defect's forms with the learned potential PET-MAD, 2 runs (239 atoms): 369 to 461 s each on 16 vCPUs (AMD EPYC).", "r²SCAN single point with a search for lower states in our DFT code, 4 runs (239 to 240 atoms): 116 to 363 s each on 32 vCPUs (AMD EPYC, Intel Xeon).", "r²SCAN rough single points on the proposed forms in our DFT code, 4 runs (239 atoms): 198 to 467 s each on 16 vCPUs (AMD EPYC, Intel Xeon).", "r²SCAN relaxation in our DFT code, 13 runs (239 atoms): 230 to 3,176 s each on 32 vCPUs (AMD EPYC, AMD EPYC 9755, Intel Xeon).", "relaxations with a learned potential, and not DFT, 6 runs (239 atoms): 3 to 7 s each on one shared H100.", "r²SCAN relaxation in our DFT code, 9 runs (239 atoms): 16 to 72 s each on one H100.", "HSE06 relaxation in our DFT code (240 atoms): 18 s on one H200.", "HSE06 single point with a search for lower states in our DFT code (240 atoms): 51 s on one H200.", "HSE06 relaxation in our DFT code, 9 runs (239 to 480 atoms): 18 to 127 s each on one H100.", "HSE06 single point with a search for lower states in our DFT code, 5 runs (239 atoms): 52 to 173 s each on one H100.", "HISS single point with a search for lower states in our DFT code, 3 runs (239 atoms): 66 to 73 s each on one H100.", "HISS single point with a search for lower states in our DFT code (240 atoms): 83 s on one H200.", "TASK single point with a search for lower states in our DFT code, 3 runs (239 atoms): 14 to 19 s each on one H100.", "TASK single point with a search for lower states in our DFT code (240 atoms): 118 s on 32 vCPUs (AMD EPYC)."]}